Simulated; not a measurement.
{"material": "MoB on AlN(10-10)", "family": "contacts to nitride semiconductors", "design": {"semiconductor": "AlN", "face": "(10-10)", "contact": "MoB"}, "name": "MoB on AlN(10-10)", "semiconductor": "AlN", "semiconductor_face": "(10-10)", "contact": "MoB", "contact_structure": "relaxed from COD 9008953", "contact_space_group": "I4_1/amd", "spin": "none, so any magnetic order is left out", "terminating_element": null, "segregated_element": null, "method": "Periodic cells of alternating semiconductor and contact, each with two interfaces and its own orientation of the contact, which takes the strain. The learned potential PET-MAD chose each cell's endings and arrangement. Our DFT code then relaxed all but the semiconductor's middle in r²SCAN (PAW, 480 eV). A barrier joins r²SCAN's Fermi level to the bulk's HSE06 band edges through the electrostatic potential in that middle, with spin–orbit coupling in the valence edge. It and the interface energy are means of the cell's two interfaces. The interface energy is against the bulk semiconductor and the strained contact, whose strain energy is the learned potential's, at the chemical potentials given, which are in the middle of any range that is left free, and against the pure element for any added atoms. That with no reservoir has each cell at the potentials that favour it least, of those that the two crystals allow. A relaxation has settled once its forces are under 0.12 eV/Å and the next step promises under 0.03 eV, or once they are under 0.35 eV/Å and two steps have gained under 0.03 eV.", "check_against_measurements": {"summary": "This method failed its comparison with measurements on such contacts. Against published electron barriers of 13 contacts on GaN and AlN, it was 1.16 eV off (root mean square), though studies of n-type and p-type layers differ by more than that among themselves. Within one study, the difference between two contacts was 1.00 eV off, which is worse than the 0.42 eV of predicting none. AlGaN₂, BN, most compounds and interface energies are unchecked. That comparison came before the search was made to favour stoichiometric faces, and a rerun of most of its cases was still worse than predicting none. The calculated gaps of GaN and AlN are 3.15 and 5.61 eV, against a measured 3.43 (Liu et al., MRS Proceedings) and 6.02 (Physical Review B 82, 075208, 2010). So these values are this method's, and aren't known to be a real contact's.", "properties": {}}, "notes": ["with one cell, the barrier is that of the arrangement found, and another search could give a different one", "every interface is clean and at 0 K; the search lets the outer 3 to 4 Å of each crystal mix, which for a reactive metal can take up most or all of the contact, as that may be only 11 Å thick", "the search is short and can miss the lowest arrangement, and the barriers have no image lowering or band bending", "the k-mesh is shifted to leave out the zone's centre, so states at a band's very edge aren't sampled; a negative barrier means that the Fermi level lies in the band, and its size is rough", "VASP supplied the band edges' small steps from the k-mesh to the true extrema, and the spin–orbit shift", "in choosing the cells, any more or less N than a stoichiometric face has was priced at whichever end of the semiconductor's range of chemical potentials favours it least"], "electron_barrier_eV": 2.75, "hole_barrier_eV": 2.86, "hse06_band_gap_eV": 5.61, "interface_energy_J_per_m2": 3.03, "interface_energy_with_no_reservoir_J_per_m2": 3.58, "values_are": "means over the cells", "cells_without_a_result": 0, "barrier_standard_error_eV": 0.27, "barrier_standard_error_is": "from the 0.27 eV by which such a contact's cells usually scatter", "chemical_potentials_against_the_elements_eV": {"Al": -1.63, "N": -1.63, "Mo": -0.53, "B": -0.53}, "cells": [{"contact_face": "(001)", "contact_strains_percent": [6.4, -0.3], "area_angstrom2": 61.8, "formula": "Al72B56Mo48N72", "electron_barrier_eV": 2.75, "hole_barrier_eV": 2.86, "interface_energy_J_per_m2": 3.03, "k_mesh": [4, 4, 1], "largest_force_eV_per_angstrom": 0.119, "relaxation_settled": true, "thickest_mixed_layer_angstrom": 0.0, "contact_atoms": 104, "contact_atoms_over_3.6_angstrom_from_the_semiconductors": 72, "structure_from_the_learned_potential": {"lattice_angstrom": [[6.212, 0.0, 0.0], [0.0, 9.947, 0.0], [3.111, -2.474, 42.394]], "species": ["Mo", "Mo", "Mo", "Mo", "Mo", "Mo", "B", "B", "B", "B", "B", "B", "B", "B", "B", "B", "Al", "Al", "N", "N", "Al", "Al", "N", "N", "N", "N", "Al", "Al", "N", "N", "Al", "Al", "Al", "Al", "N", "N", "N", "N", "Al", "Al", "N", "N", "N", "N", "Al", "Al", "Al", "Al", "Al", "N", "Al", "N", "Al", "N", "Al", "N", "Al", "N", "Al", "N", "Al", "N", "Al", "N", "Al", "N", "Al", "N", "Al", "N", "Al", "N", "Al", "N", "Al", "N", "Al", "N", "Al", "N", "Al", "N", "Al", "N", "Al", "N", "Al", "N", "Al", "N", "Al", "N", "Al", "N", "Al", "N", "Al", "N", "Al", "N", "Al", "N", "Al", "N", "Al", "N", "Al", "N", "Al", "N", "Al", "N", "Al", "N", "Al", "N", "Al", "N", "Al", "N", "Al", "N", "Al", "N", "Al", "N", "Al", "N", "Al", "Al", "Al", "Al", "N", "N", "N", "N", "Al", "Al", "N", "N", "N", "N", "Al", "Al", "Al", "Al", "N", "N", "Al", "Al", "N", "N", "N", "N", "Al", "Al", "N", "N", "Al", "Al", "B", "B", "B", "B", "B", "B", "B", "B", "B", "B", "Mo", "Mo", "Mo", "Mo", "Mo", "Mo", "Mo", "Mo", "Mo", "Mo", "Mo", "Mo", "B", "B", "B", "B", "B", "B", "B", "B", "B", "B", "B", "B", "Mo", "Mo", "Mo", "Mo", "Mo", "Mo", "Mo", "Mo", "Mo", "Mo", "Mo", "Mo", "B", "B", "B", "B", "B", "B", "B", "B", "B", "B", "B", "B", "Mo", "Mo", "Mo", "Mo", "Mo", "Mo", "Mo", "Mo", "Mo", "Mo", "Mo", "Mo", "B", "B", "B", "B", "B", "B", "B", "B", "B", "B", "B", "B", "Mo", "Mo", "Mo", "Mo", "Mo", "Mo"], "cartesian_positions_angstrom": [[0.005, 3.722, -14.141], [3.111, 3.722, -14.141], [3.111, 6.808, -14.112], [0.006, 6.808, -14.112], [3.108, 0.364, -13.906], [0.003, 0.364, -13.906], [4.66, 8.508, -13.52], [1.554, 8.508, -13.52], [1.556, 5.268, -13.574], [4.662, 5.268, -13.574], [4.66, 2.072, -13.505], [1.554, 2.072, -13.505], [0.0, 8.397, -12.555], [3.106, 8.397, -12.555], [3.106, 2.192, -12.5], [0.0, 2.192, -12.5], [3.102, 4.955, -11.427], [-0.003, 4.955, -11.427], [6.212, 2.999, -11.213], [3.106, 2.999, -11.213], [3.104, 0.132, -11.128], [-0.002, 0.132, -11.128], [3.104, 8.173, -11.085], [-0.002, 8.173, -11.085], [4.656, 5.541, -10.449], [1.55, 5.541, -10.449], [1.551, 7.458, -10.31], [4.657, 7.458, -10.31], [4.657, 0.633, -10.25], [1.551, 0.633, -10.25], [1.552, 2.5, -10.253], [4.658, 2.5, -10.253], [4.657, 4.997, -8.561], [1.552, 4.997, -8.561], [1.552, 8.03, -8.521], [4.658, 8.03, -8.521], [1.552, 3.108, -8.512], [4.658, 3.108, -8.512], [4.658, 9.936, -8.475], [1.552, 9.936, -8.475], [3.104, 5.57, -7.662], [-0.002, 5.57, -7.662], [-0.001, 0.599, -7.609], [3.105, 0.599, -7.609], [-0.001, 7.461, -7.614], [3.105, 7.461, -7.614], [-0.001, 2.502, -7.606], [3.105, 2.502, -7.606], [3.106, 0.011, -5.812], [3.106, 8.058, -5.833], [3.106, 4.989, -5.834], [3.106, 3.092, -5.832], [6.212, 0.011, -5.812], [6.212, 8.058, -5.833], [6.212, 4.99, -5.834], [6.212, 3.092, -5.832], [1.553, 7.475, -4.931], [1.553, 5.576, -4.931], [1.553, 2.501, -4.931], [1.553, 0.602, -4.931], [4.659, 7.475, -4.931], [4.659, 5.576, -4.931], [4.659, 2.501, -4.931], [4.659, 0.602, -4.931], [4.659, 0.014, -3.138], [4.659, 8.062, -3.138], [4.659, 4.988, -3.138], [4.659, 3.089, -3.138], [1.553, 0.014, -3.138], [1.553, 8.062, -3.138], [1.553, 4.988, -3.138], [1.553, 3.089, -3.138], [3.106, 7.475, -2.242], [3.106, 5.576, -2.242], [3.106, 2.501, -2.242], [3.106, 0.602, -2.242], [6.212, 7.475, -2.242], [6.212, 5.576, -2.242], [6.212, 2.501, -2.242], [6.212, 0.602, -2.242], [6.212, 0.014, -0.448], [6.212, 8.062, -0.448], [6.212, 4.988, -0.448], [6.212, 3.089, -0.448], [3.106, 0.014, -0.448], [3.106, 8.062, -0.448], [3.106, 4.988, -0.448], [3.106, 3.089, -0.448], [4.659, 7.475, 0.448], [4.659, 5.576, 0.448], [4.659, 2.501, 0.448], [4.659, 0.602, 0.448], [1.553, 7.475, 0.448], [1.553, 5.576, 0.448], [1.553, 2.501, 0.448], [1.553, 0.602, 0.448], [1.553, 0.014, 2.242], [1.553, 8.062, 2.242], [1.553, 4.988, 2.242], [1.553, 3.089, 2.242], [4.659, 0.014, 2.242], [4.659, 8.062, 2.242], [4.659, 4.988, 2.242], [4.659, 3.089, 2.242], [6.212, 7.475, 3.138], [6.212, 5.576, 3.138], [6.212, 2.501, 3.138], [6.212, 0.602, 3.138], [3.106, 7.475, 3.138], [3.106, 5.576, 3.138], [3.106, 2.501, 3.138], [3.106, 0.602, 3.138], [3.106, 0.014, 4.931], [3.106, 8.062, 4.931], [3.106, 4.988, 4.931], [3.106, 3.089, 4.931], [6.212, 0.014, 4.931], [6.212, 8.062, 4.931], [6.212, 4.988, 4.931], [6.212, 3.089, 4.931], [1.553, 7.472, 5.812], [1.553, 5.572, 5.834], [1.553, 2.504, 5.834], [1.553, 0.607, 5.831], [4.659, 7.472, 5.812], [4.659, 5.572, 5.834], [4.659, 2.504, 5.834], [4.659, 0.607, 5.831], [4.66, 9.964, 7.604], [1.554, 9.964, 7.604], [4.66, 4.976, 7.615], [1.554, 4.976, 7.615], [1.554, 8.06, 7.609], [4.66, 8.06, 7.609], [4.66, 3.085, 7.663], [1.554, 3.085, 7.663], [0.001, 7.45, 8.476], [3.107, 7.45, 8.476], [0.001, 0.624, 8.507], [3.107, 0.624, 8.507], [3.107, 5.546, 8.523], [6.213, 5.546, 8.523], [6.214, 2.513, 8.562], [3.108, 2.513, 8.562], [0.002, 9.961, 10.246], [3.108, 9.961, 10.246], [0.002, 8.096, 10.25], [3.108, 8.096, 10.25], [3.108, 4.976, 10.314], [0.002, 4.976, 10.314], [6.214, 3.057, 10.452], [3.108, 3.057, 10.452], [4.661, 5.69, 11.092], [1.555, 5.69, 11.092], [1.555, 7.602, 11.131], [4.661, 7.602, 11.131], [1.555, 0.513, 11.203], [4.661, 0.513, 11.203], [1.555, 2.466, 11.429], [4.661, 2.466, 11.429], [1.558, 9.677, 12.501], [4.664, 9.677, 12.501], [4.661, 5.926, 12.56], [1.556, 5.926, 12.56], [3.111, 9.556, 13.506], [3.111, 2.797, 13.583], [0.005, 2.797, 13.583], [0.005, 9.556, 13.506], [3.111, 6.04, 13.526], [0.005, 6.04, 13.526], [1.56, 7.846, 13.906], [4.666, 7.845, 13.906], [1.56, 4.342, 14.12], [4.666, 4.342, 14.12], [4.667, 1.256, 14.151], [1.561, 1.256, 14.151], [3.113, 6.155, 15.832], [3.112, 2.81, 15.961], [3.113, 9.39, 15.833], [0.007, 6.155, 15.832], [0.006, 2.81, 15.961], [0.007, 9.39, 15.833], [1.559, 7.771, 16.474], [1.558, 4.495, 16.516], [1.559, 1.115, 16.527], [4.665, 7.771, 16.474], [4.664, 4.495, 16.516], [4.665, 1.115, 16.527], [1.56, 6.133, 17.545], [1.559, 2.801, 17.653], [1.56, 9.414, 17.554], [4.666, 6.133, 17.545], [4.665, 2.801, 17.653], [4.666, 9.414, 17.554], [3.114, 7.772, 18.239], [3.113, 4.51, 18.254], [3.114, 1.092, 18.254], [0.008, 7.772, 18.239], [0.007, 4.51, 18.254], [0.008, 1.092, 18.254], [1.561, 9.417, 20.013], [1.561, 6.127, 20.013], [1.561, 2.801, 20.016], [4.667, 9.417, 20.013], [4.666, 6.127, 20.013], [4.667, 2.801, 20.016], [0.007, 7.771, 20.688], [0.007, 4.46, 20.69], [0.007, 1.136, 20.69], [3.113, 7.771, 20.688], [3.113, 4.46, 20.69], [3.113, 1.136, 20.69], [1.56, 7.772, 21.712], [1.56, 4.46, 21.711], [1.56, 1.137, 21.71], [4.666, 7.772, 21.712], [4.666, 4.46, 21.711], [4.666, 1.137, 21.71], [0.008, 9.418, 22.387], [0.007, 6.128, 22.388], [0.008, 2.802, 22.385], [3.114, 9.418, 22.387], [3.113, 6.128, 22.388], [3.114, 2.802, 22.385], [1.562, 7.769, 24.161], [1.561, 4.507, 24.148], [1.562, 1.091, 24.146], [4.668, 7.769, 24.161], [4.667, 4.507, 24.148], [4.668, 1.091, 24.146], [0.008, 9.411, 24.845], [0.007, 6.129, 24.856], [0.006, 2.798, 24.747], [3.113, 9.411, 24.845], [3.113, 6.129, 24.856], [3.112, 2.798, 24.747], [0.008, 7.767, 25.926], [0.007, 4.489, 25.885], [0.008, 1.112, 25.873], [3.114, 7.767, 25.926], [3.113, 4.489, 25.885], [3.114, 1.112, 25.872], [1.561, 9.386, 26.563], [1.561, 6.152, 26.567], [1.56, 2.803, 26.44], [4.667, 9.386, 26.563], [4.667, 6.152, 26.567], [4.666, 2.803, 26.44]]}, "structure_relaxed_in_r2scan": {"lattice_angstrom": [[6.212, 0.0, 0.0], [0.0, 9.947, 0.0], [3.109, -2.483, 42.469]], "species": ["Mo", "Mo", "Mo", "Mo", "Mo", "Mo", "B", "B", "B", "B", "B", "B", "B", "B", "B", "B", "Al", "Al", "N", "N", "Al", "Al", "N", "N", "N", "N", "Al", "Al", "N", "N", "Al", "Al", "Al", "Al", "N", "N", "N", "N", "Al", "Al", "N", "N", "N", "N", "Al", "Al", "Al", "Al", "Al", "N", "Al", "N", "Al", "N", "Al", "N", "Al", "N", "Al", "N", "Al", "N", "Al", "N", "Al", "N", "Al", "N", "Al", "N", "Al", "N", "Al", "N", "Al", "N", "Al", "N", "Al", "N", "Al", "N", "Al", "N", "Al", "N", "Al", "N", "Al", "N", "Al", "N", "Al", "N", "Al", "N", "Al", "N", "Al", "N", "Al", "N", "Al", "N", "Al", "N", "Al", "N", "Al", "N", "Al", "N", "Al", "N", "Al", "N", "Al", "N", "Al", "N", "Al", "N", "Al", "N", "Al", "N", "Al", "N", "Al", "Al", "Al", "Al", "N", "N", "N", "N", "Al", "Al", "N", "N", "N", "N", "Al", "Al", "Al", "Al", "N", "N", "Al", "Al", "N", "N", "N", "N", "Al", "Al", "N", "N", "Al", "Al", "B", "B", "B", "B", "B", "B", "B", "B", "B", "B", "Mo", "Mo", "Mo", "Mo", "Mo", "Mo", "Mo", "Mo", "Mo", "Mo", "Mo", "Mo", "B", "B", "B", "B", "B", "B", "B", "B", "B", "B", "B", "B", "Mo", "Mo", "Mo", "Mo", "Mo", "Mo", "Mo", "Mo", "Mo", "Mo", "Mo", "Mo", "B", "B", "B", "B", "B", "B", "B", "B", "B", "B", "B", "B", "Mo", "Mo", "Mo", "Mo", "Mo", "Mo", "Mo", "Mo", "Mo", "Mo", "Mo", "Mo", "B", "B", "B", "B", "B", "B", "B", "B", "B", "B", "B", "B", "Mo", "Mo", "Mo", "Mo", "Mo", "Mo"], "cartesian_positions_angstrom": [[0.0, 3.721, -14.154], [3.106, 3.721, -14.154], [3.106, 6.81, -14.122], [0.0, 6.81, -14.122], [3.106, 0.424, -13.875], [0.0, 0.424, -13.875], [4.659, 8.541, -13.545], [1.553, 8.541, -13.545], [1.554, 5.257, -13.59], [4.659, 5.257, -13.59], [4.659, 2.09, -13.482], [1.553, 2.09, -13.482], [0.0, 8.352, -12.573], [3.106, 8.352, -12.573], [3.106, 2.283, -12.486], [0.0, 2.283, -12.486], [3.106, 4.953, -11.45], [0.0, 4.953, -11.45], [6.212, 3.004, -11.15], [3.106, 3.004, -11.15], [3.106, 0.143, -11.153], [0.0, 0.143, -11.153], [3.106, 8.186, -11.084], [0.0, 8.186, -11.084], [4.659, 5.554, -10.442], [1.553, 5.554, -10.442], [1.553, 7.462, -10.332], [4.659, 7.462, -10.332], [4.659, 0.641, -10.241], [1.553, 0.641, -10.241], [1.553, 2.499, -10.237], [4.659, 2.499, -10.237], [4.659, 5.007, -8.588], [1.553, 5.007, -8.588], [1.553, 8.039, -8.52], [4.659, 8.039, -8.52], [1.553, 3.116, -8.488], [4.659, 3.116, -8.488], [4.659, 9.939, -8.494], [1.553, 9.939, -8.494], [3.106, 5.575, -7.66], [0.0, 5.575, -7.66], [0.0, 0.602, -7.604], [3.106, 0.602, -7.604], [0.0, 7.466, -7.626], [3.106, 7.466, -7.626], [0.0, 2.508, -7.606], [3.106, 2.508, -7.606], [3.106, 0.011, -5.822], [3.106, 8.058, -5.828], [3.106, 4.992, -5.849], [3.106, 3.093, -5.82], [6.212, 0.011, -5.822], [6.212, 8.058, -5.829], [6.212, 4.992, -5.849], [6.212, 3.093, -5.82], [1.553, 7.475, -4.931], [1.553, 5.576, -4.931], [1.553, 2.501, -4.931], [1.553, 0.602, -4.931], [4.659, 7.475, -4.931], [4.659, 5.576, -4.931], [4.659, 2.501, -4.931], [4.659, 0.602, -4.931], [4.659, 0.014, -3.138], [4.659, 8.062, -3.138], [4.659, 4.988, -3.138], [4.659, 3.089, -3.138], [1.553, 0.014, -3.138], [1.553, 8.062, -3.138], [1.553, 4.988, -3.138], [1.553, 3.089, -3.138], [3.106, 7.475, -2.242], [3.106, 5.576, -2.242], [3.106, 2.501, -2.242], [3.106, 0.602, -2.242], [6.212, 7.475, -2.242], [6.212, 5.576, -2.242], [6.212, 2.501, -2.242], [6.212, 0.602, -2.242], [6.212, 0.014, -0.448], [6.212, 8.062, -0.448], [6.212, 4.988, -0.448], [6.212, 3.089, -0.448], [3.106, 0.014, -0.448], [3.106, 8.062, -0.448], [3.106, 4.988, -0.448], [3.106, 3.089, -0.448], [4.659, 7.475, 0.448], [4.659, 5.576, 0.448], [4.659, 2.501, 0.448], [4.659, 0.602, 0.448], [1.553, 7.475, 0.448], [1.553, 5.576, 0.448], [1.553, 2.501, 0.448], [1.553, 0.602, 0.448], [1.553, 0.014, 2.242], [1.553, 8.062, 2.242], [1.553, 4.988, 2.242], [1.553, 3.089, 2.242], [4.659, 0.014, 2.242], [4.659, 8.062, 2.242], [4.659, 4.988, 2.242], [4.659, 3.089, 2.242], [6.212, 7.475, 3.138], [6.212, 5.576, 3.138], [6.212, 2.501, 3.138], [6.212, 0.602, 3.138], [3.106, 7.475, 3.138], [3.106, 5.576, 3.138], [3.106, 2.501, 3.138], [3.106, 0.602, 3.138], [3.106, 0.014, 4.931], [3.106, 8.062, 4.931], [3.106, 4.988, 4.931], [3.106, 3.089, 4.931], [6.212, 0.014, 4.931], [6.212, 8.062, 4.931], [6.212, 4.988, 4.931], [6.212, 3.089, 4.931], [1.553, 7.47, 5.821], [1.553, 5.572, 5.828], [1.553, 2.505, 5.847], [1.553, 0.607, 5.818], [4.659, 7.47, 5.821], [4.659, 5.572, 5.828], [4.659, 2.505, 5.847], [4.659, 0.607, 5.818], [4.66, 9.968, 7.602], [1.554, 9.968, 7.602], [4.66, 4.979, 7.625], [1.554, 4.979, 7.625], [1.554, 8.063, 7.601], [4.66, 8.063, 7.601], [4.66, 3.089, 7.657], [1.554, 3.089, 7.657], [0.001, 7.453, 8.49], [3.107, 7.453, 8.49], [0.001, 0.631, 8.481], [3.107, 0.631, 8.481], [3.107, 5.553, 8.517], [6.212, 5.553, 8.517], [6.213, 2.522, 8.584], [3.107, 2.522, 8.584], [0.001, 9.96, 10.228], [3.107, 9.96, 10.228], [0.001, 8.103, 10.236], [3.107, 8.103, 10.236], [3.107, 4.978, 10.33], [0.001, 4.978, 10.33], [6.213, 3.07, 10.437], [3.107, 3.07, 10.437], [4.66, 5.702, 11.082], [1.554, 5.702, 11.082], [1.554, 7.606, 11.147], [4.66, 7.606, 11.147], [1.554, 0.52, 11.137], [4.66, 0.52, 11.137], [1.554, 2.465, 11.442], [4.66, 2.465, 11.442], [1.555, 9.75, 12.474], [4.661, 9.75, 12.474], [4.661, 5.877, 12.571], [1.555, 5.877, 12.571], [3.108, 9.56, 13.471], [3.108, 2.776, 13.58], [0.002, 2.776, 13.58], [0.002, 9.56, 13.471], [3.108, 6.062, 13.539], [0.002, 6.062, 13.539], [1.555, 7.899, 13.866], [4.661, 7.899, 13.866], [1.555, 4.324, 14.112], [4.661, 4.324, 14.112], [4.661, 1.241, 14.143], [1.555, 1.241, 14.143], [3.109, 6.136, 15.849], [3.109, 2.802, 15.966], [3.109, 9.417, 15.851], [0.003, 6.136, 15.849], [0.003, 2.802, 15.966], [0.003, 9.417, 15.851], [1.556, 7.774, 16.504], [1.556, 4.481, 16.529], [1.556, 1.126, 16.564], [4.662, 7.774, 16.504], [4.662, 4.481, 16.529], [4.662, 1.126, 16.564], [1.556, 6.129, 17.538], [1.556, 2.792, 17.639], [1.556, 9.407, 17.55], [4.662, 6.129, 17.538], [4.662, 2.792, 17.639], [4.662, 9.407, 17.55], [3.109, 7.772, 18.262], [3.109, 4.487, 18.276], [3.109, 1.101, 18.289], [0.003, 7.772, 18.262], [0.003, 4.487, 18.276], [0.003, 1.101, 18.289], [1.556, 9.419, 20.029], [1.556, 6.113, 20.023], [1.556, 2.803, 20.03], [4.662, 9.419, 20.029], [4.662, 6.113, 20.023], [4.662, 2.803, 20.03], [0.003, 7.766, 20.721], [0.003, 4.457, 20.717], [0.003, 1.135, 20.721], [3.109, 7.766, 20.721], [3.109, 4.457, 20.717], [3.109, 1.135, 20.721], [1.556, 7.765, 21.735], [1.556, 4.458, 21.738], [1.556, 1.134, 21.735], [4.662, 7.765, 21.735], [4.662, 4.458, 21.738], [4.662, 1.134, 21.735], [0.003, 9.419, 22.427], [0.003, 6.113, 22.432], [0.003, 2.802, 22.426], [3.109, 9.419, 22.427], [3.109, 6.113, 22.432], [3.109, 2.802, 22.426], [1.556, 7.77, 24.194], [1.556, 4.487, 24.18], [1.556, 1.1, 24.168], [4.662, 7.77, 24.194], [4.662, 4.487, 24.18], [4.662, 1.1, 24.168], [0.003, 9.406, 24.906], [0.003, 6.128, 24.918], [0.003, 2.792, 24.818], [3.109, 9.406, 24.906], [3.109, 6.128, 24.918], [3.109, 2.792, 24.818], [0.003, 7.771, 25.951], [0.003, 4.478, 25.926], [0.003, 1.124, 25.894], [3.109, 7.771, 25.951], [3.109, 4.478, 25.926], [3.109, 1.124, 25.894], [1.556, 9.415, 26.606], [1.556, 6.133, 26.608], [1.556, 2.799, 26.491], [4.662, 9.415, 26.606], [4.662, 6.133, 26.608], [4.662, 2.799, 26.491]]}}], "notes_on_the_results": {"notes": ["the search could add or remove atoms at the chemical potentials given, as if from a reservoir, and the interface energy includes what that gained; had the two crystals been their only source, with pure elements left over, the same cells would give 3.58 J/m², or less if those elements reacted in turn"]}, "run_times": ["structure search with the learned potential PET-MAD (248 atoms): 1,201 s on 16 vCPUs (AMD EPYC).", "r²SCAN relaxation in our DFT code (248 atoms): 181 s on 16 vCPUs (AMD EPYC).", "r²SCAN single point in our DFT code (248 atoms): 2,199 s on 16 vCPUs (Intel Xeon)."]}